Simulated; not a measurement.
{"formula": "MnB2", "space_group": "P6/mmm", "property": "plasma frequency and Fermi velocity", "method": {"name": "r²SCAN", "program": "The DFT code and BoltzTraP2 26.3.1", "known_error": "In our tests on 28 metals, its plasma frequencies missed the measured ones by 13% in the median and were mostly too high, most of all in the magnets Fe and FeSn, at 1.7 and 2.6 times the measured."}, "notes": ["BoltzTraP2 interpolated the bands from 2112 irreducible k-points. The sums over the Fermi surface are at 300 K, without spin–orbit coupling. The plasma frequency is Drude's, unscreened. All electrons are taken to have one mean free path λ, which isn't calculated. Correlations that make electrons heavier are left out.", "These are the figures of the magnetic order that is given, and can change much with that order.", "The remaining notes are on the crystal's structure and ground state.", "r²SCAN can give a metal moments that are too large, or that the real one lacks, and can choose the wrong order."], "caution": "Some of these results are doubtful; see the notes after them.", "values": {"plasma_frequency_eV": 2.61, "rms_fermi_velocity_1e5_m_per_s": 5.35, "resistivity_times_mean_free_path_1e-16_ohm_m2": 39.5, "lowest_plasma_frequency_eV": 2.6, "highest_plasma_frequency_eV": 2.62, "resistivity_times_mean_free_path_along_best_axis_1e-16_ohm_m2": 38.7, "resistivity_times_mean_free_path_along_worst_axis_1e-16_ohm_m2": 41.1}, "structure": {"cell": {"a": 3.005, "c": 3.021}, "sites": [["Mn", "1a", 0, 0, 0], ["B", "2d", "1/3", "2/3", 0.5]], "relaxed_in": "r²SCAN", "starting_structure": "a measured one from the Crystallography Open Database"}, "ground_state": {"method": "r²SCAN", "program": "dft", "energy_above_hull_meV_per_atom": 3, "magnetic_order": "antiferromagnetic"}, "notes_on_the_results": {"notes": ["The plasma frequency is 2.60 eV in the ab plane and 2.62 along c, with a root mean square of 2.61.", "The resistivity times λ is 38.7 × 10⁻¹⁶ Ω m² in the ab plane and 41.1 along c, with a harmonic mean of 39.5.", "These figures aren't quite converged: between the two densest k-meshes that were used, the lowest, the middle and the highest plasma frequency differ by 0.04, 0.04 and 0.16 eV, and their root mean square by 3%."]}, "run_times": {"this_property": ["r²SCAN single point with band energies (6 atoms, 2,048 k-points, bands at 135 k-points, spin-polarised): 27 s on 4 vCPUs (Intel Xeon).", "r²SCAN single point with band energies, 7 runs (6 atoms, 2,048 k-points, spin-polarised): from 6 s (bands at 320 k-points) to 18 s (bands at 312 k-points) on 16 vCPUs, summing to 72 s.", "BoltzTraP2, band interpolation and Boltzmann transport, 4 runs (6 atoms, 10 bands): from 11 s (135 irreducible k-points) to 47 s (2,112 irreducible k-points) on 4 vCPUs (AMD EPYC), summing to 80 s.", "Together these used 26 vCPU-minutes."]}}